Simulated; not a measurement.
{"formula": "ZnS", "space_group": "P6_3mc", "property": "shifts of the vibrations at Γ with pressure", "method": {"name": "harmonic modes at Γ, from force constants by perturbation theory in r²SCAN, in cells with 2% less and more volume, with the shape and atoms relaxed", "program": "The DFT code, with our own scripts for the modes and their slopes", "known_error": "In our tests on 14 insulators without moments, half of 62 measured slopes, all under 10 cm⁻¹ per GPa, were met within 0.4, and nine in ten within 1.1."}, "notes": ["A Grüneisen parameter is −d ln ν/d ln V, and a slope is that times the frequency over the bulk modulus, both at zero pressure and 0 K.", "Under 50 cm⁻¹ neither a Grüneisen parameter nor a slope counts as a value, since a small error in the forces can change them much.", "In our tests, two codes' Grüneisen parameters differed by up to 0.15 for lines above 170 cm⁻¹, and mostly by up to 0.4 for those from 90 to 150, and none under 90 was compared. For a line near 90 cm⁻¹ that pressure softens fast, they were −5.9 and −4.4.", "Polar modes are taken at their transverse frequencies.", "The remaining notes are on the crystal's structure and ground state.", "The gap in r²SCAN is typically 20 to 30% too narrow, by our tests."], "structure": {"cell": {"a": 3.81, "c": 24.913}, "sites": [["Zn", "2a", 0, 0, 0], ["Zn", "2b", "1/3", "2/3", 0.1249], ["Zn", "2b", "1/3", "2/3", 0.3751], ["Zn", "2b", "1/3", "2/3", 0.75], ["S", "2a", 0, 0, 0.0937], ["S", "2b", "1/3", "2/3", 0.2186], ["S", "2b", "1/3", "2/3", 0.4688], ["S", "2b", "1/3", "2/3", 0.8438]], "relaxed_in": "r²SCAN", "starting_structure": "a measured one from the Crystallography Open Database"}, "values": {"highest_mode_slope_cm-1_per_GPa": 4.9, "highest_mode_gruneisen_parameter": 1.13, "least_gruneisen_parameter_of_modes_from_50_cm-1": -1.1, "modes": [{"frequency_cm-1": 34, "symmetry": "E2", "allowed_in": "Raman", "gruneisen_parameter": null, "slope_cm-1_per_GPa": null, "kinetic_energy_and_motion": "Zn 69%, S 31%"}, {"frequency_cm-1": 34, "symmetry": "E2", "allowed_in": "Raman", "gruneisen_parameter": null, "slope_cm-1_per_GPa": null, "kinetic_energy_and_motion": "Zn 69%, S 31%"}, {"frequency_cm-1": 57, "symmetry": "E1", "allowed_in": "Raman and infrared", "gruneisen_parameter": -0.7, "slope_cm-1_per_GPa": -0.5, "kinetic_energy_and_motion": "Zn 72%, S 28%"}, {"frequency_cm-1": 58, "symmetry": "E1", "allowed_in": "Raman and infrared", "gruneisen_parameter": -0.6, "slope_cm-1_per_GPa": -0.5, "kinetic_energy_and_motion": "Zn 72%, S 28%"}, {"frequency_cm-1": 69, "symmetry": "E2", "allowed_in": "Raman", "gruneisen_parameter": -0.9, "slope_cm-1_per_GPa": -0.8, "kinetic_energy_and_motion": "Zn 75%, S 25%"}, {"frequency_cm-1": 69, "symmetry": "E2", "allowed_in": "Raman", "gruneisen_parameter": -0.9, "slope_cm-1_per_GPa": -0.8, "kinetic_energy_and_motion": "Zn 75%, S 25%"}, {"frequency_cm-1": 72, "symmetry": "E1", "allowed_in": "Raman and infrared", "gruneisen_parameter": -1.1, "slope_cm-1_per_GPa": -1.0, "kinetic_energy_and_motion": "Zn 76%, S 24%"}, {"frequency_cm-1": 77, "symmetry": "B1", "allowed_in": "neither Raman nor infrared", "gruneisen_parameter": 1.2, "slope_cm-1_per_GPa": 1.1, "kinetic_energy_and_motion": "Zn 70%, S 30%"}, {"frequency_cm-1": 78, "symmetry": "B1", "allowed_in": "neither Raman nor infrared", "gruneisen_parameter": 1.2, "slope_cm-1_per_GPa": 1.2, "kinetic_energy_and_motion": "Zn 70%, S 30%"}, {"frequency_cm-1": 141, "symmetry": "A1", "allowed_in": "Raman and infrared", "gruneisen_parameter": 1.1, "slope_cm-1_per_GPa": 1.9, "kinetic_energy_and_motion": "Zn 79%, S 21%"}, {"frequency_cm-1": 142, "symmetry": "A1", "allowed_in": "Raman and infrared", "gruneisen_parameter": 1.1, "slope_cm-1_per_GPa": 2.0, "kinetic_energy_and_motion": "Zn 79%, S 21%"}, {"frequency_cm-1": 182, "symmetry": "B1", "allowed_in": "neither Raman nor infrared", "gruneisen_parameter": 0.95, "slope_cm-1_per_GPa": 2.2, "kinetic_energy_and_motion": "Zn 91%"}, {"frequency_cm-1": 183, "symmetry": "B1", "allowed_in": "neither Raman nor infrared", "gruneisen_parameter": 0.95, "slope_cm-1_per_GPa": 2.2, "kinetic_energy_and_motion": "Zn 91%"}, {"frequency_cm-1": 196, "symmetry": "A1", "allowed_in": "Raman and infrared", "gruneisen_parameter": 0.89, "slope_cm-1_per_GPa": 2.2, "kinetic_energy_and_motion": "Zn 97%"}, {"frequency_cm-1": 273, "symmetry": "A1", "allowed_in": "Raman and infrared", "gruneisen_parameter": 1.81, "slope_cm-1_per_GPa": 6.3, "kinetic_energy_and_motion": "S 67%, Zn 33%; stretches Zn–S"}, {"frequency_cm-1": 273, "symmetry": "E1", "allowed_in": "Raman and infrared", "gruneisen_parameter": 1.77, "slope_cm-1_per_GPa": 6.2, "kinetic_energy_and_motion": "S 67%, Zn 33%; stretches Zn–S"}, {"frequency_cm-1": 275, "symmetry": "E2", "allowed_in": "Raman", "gruneisen_parameter": 1.79, "slope_cm-1_per_GPa": 6.3, "kinetic_energy_and_motion": "S 69%, Zn 31%; stretches Zn–S"}, {"frequency_cm-1": 276, "symmetry": "E2", "allowed_in": "Raman", "gruneisen_parameter": 1.77, "slope_cm-1_per_GPa": 6.2, "kinetic_energy_and_motion": "S 69%, Zn 31%; stretches Zn–S"}, {"frequency_cm-1": 278, "symmetry": "E1", "allowed_in": "Raman and infrared", "gruneisen_parameter": 1.82, "slope_cm-1_per_GPa": 6.4, "kinetic_energy_and_motion": "S 72%, Zn 28%; stretches Zn–S"}, {"frequency_cm-1": 281, "symmetry": "E1", "allowed_in": "Raman and infrared", "gruneisen_parameter": 1.8, "slope_cm-1_per_GPa": 6.4, "kinetic_energy_and_motion": "S 72%, Zn 28%; stretches Zn–S"}, {"frequency_cm-1": 283, "symmetry": "E2", "allowed_in": "Raman", "gruneisen_parameter": 1.82, "slope_cm-1_per_GPa": 6.6, "kinetic_energy_and_motion": "S 75%, Zn 25%; stretches Zn–S"}, {"frequency_cm-1": 287, "symmetry": "E2", "allowed_in": "Raman", "gruneisen_parameter": 1.81, "slope_cm-1_per_GPa": 6.6, "kinetic_energy_and_motion": "S 75%, Zn 25%; stretches Zn–S"}, {"frequency_cm-1": 287, "symmetry": "E1", "allowed_in": "Raman and infrared", "gruneisen_parameter": 1.82, "slope_cm-1_per_GPa": 6.7, "kinetic_energy_and_motion": "S 75%, Zn 25%; stretches Zn–S"}, {"frequency_cm-1": 338, "symmetry": "B1", "allowed_in": "neither Raman nor infrared", "gruneisen_parameter": 1.31, "slope_cm-1_per_GPa": 5.6, "kinetic_energy_and_motion": "S 91%; stretches Zn–S"}, {"frequency_cm-1": 338, "symmetry": "A1", "allowed_in": "Raman and infrared", "gruneisen_parameter": 1.35, "slope_cm-1_per_GPa": 5.8, "kinetic_energy_and_motion": "S 96%; stretches Zn–S"}, {"frequency_cm-1": 338, "symmetry": "B1", "allowed_in": "neither Raman nor infrared", "gruneisen_parameter": 1.3, "slope_cm-1_per_GPa": 5.6, "kinetic_energy_and_motion": "S 90%; stretches Zn–S"}, {"frequency_cm-1": 339, "symmetry": "A1", "allowed_in": "Raman and infrared", "gruneisen_parameter": 1.2, "slope_cm-1_per_GPa": 5.2, "kinetic_energy_and_motion": "S 79%, Zn 21%; stretches Zn–S"}, {"frequency_cm-1": 340, "symmetry": "A1", "allowed_in": "Raman and infrared", "gruneisen_parameter": 1.21, "slope_cm-1_per_GPa": 5.3, "kinetic_energy_and_motion": "S 80%, Zn 20%; stretches Zn–S"}, {"frequency_cm-1": 341, "symmetry": "B1", "allowed_in": "neither Raman nor infrared", "gruneisen_parameter": 1.11, "slope_cm-1_per_GPa": 4.8, "kinetic_energy_and_motion": "S 70%, Zn 30%; stretches Zn–S"}, {"frequency_cm-1": 342, "symmetry": "B1", "allowed_in": "neither Raman nor infrared", "gruneisen_parameter": 1.13, "slope_cm-1_per_GPa": 4.9, "kinetic_energy_and_motion": "S 71%, Zn 29%; stretches Zn–S"}], "bulk_modulus_GPa": 78, "percent_change_of_axes_for_1_percent_of_volume": {"a": 0.34, "c": 0.32}}, "measured": ["Measured on ZnS (zincblende, F-43m): bulk modulus 77 GPa (low-temperature limit).", "Measured on ZnS (phase not stated): bulk modulus 80.41 GPa (273 K).", "Measured on ZnS (cubic ZnS type, F-43m): bulk modulus 76 GPa (mean cation polyhedral modulus, equals crystal's by symmetry)."], "ground_state": {"method": "r²SCAN", "program": "dft", "energy_above_hull_meV_per_atom": 0, "magnetic_order": "none"}, "notes_on_the_results": {"notes": ["A separate calculation of its harmonic spectrum, by frozen waves, found no imaginary mode at its own wavevectors."]}, "run_times": {"this_property": ["r²SCAN relaxation in a fixed cell, 5 runs (16 atoms, 200 k-points): from 11 s (1 step) to 20 s (4 steps) on 16 vCPUs (AMD EPYC), summing to 70 s.", "r²SCAN DFPT Γ-point phonons with their ground state, 3 runs (16 atoms, 98 k-points): 55 to 61 s each on 16 vCPUs (AMD EPYC), summing to 2.9 min.", "Together these used 65 vCPU-minutes."]}}